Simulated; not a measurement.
{"formula": "Cs5AcO4", "space_group": "C2/m", "property": "orbital make-up of the electronic states", "method": {"name": "r²SCAN+rVV10, with Löwdin's projections of the states", "program": "our DFT code", "known_error": "In our tests on 61 crystals, our DFT code and VASP agreed within 0.05 eV on a centre and 1 point on a share nine times in ten, but another choice of orbitals often changes a share by 10 to 60% of itself, and typically moves a centre by 0.1 eV, or by 0.3 for an early metal's d and 0.7 for a metal's p."}, "notes": ["Our DFT code projects the states on free atoms' orbitals, made orthogonal by Löwdin's method, and our own script averages over energy, so counts and shares are approximate.", "A shell's centre is the mean energy of the middle 80% of its filled states, over all its element's atoms, and its marks are the means around their 10% and 90% points. Its count includes its share of the bonds, so a formally empty shell has one too.", "What a shell has below the lowest energy that is counted, as in the 2s bands of N, O and F, is left out, so its count can be short.", "Energies are from the valence-band top, and states are counted down to −12 eV, or −17 for Cs 5p. A shell may have gaps between its marks, so its centre is a mean and needn't be a level. Weight in a distant band can pull a mark far out, and the centre too.", "The shares of the highest filled and the lowest empty state are means over any states that are degenerate with them. Those within 0.3 eV can differ, since a flatter band nearby can outweigh that state.", "The empty d shell of Cs isn't projected on, so the other atoms' shares take in part of that weight.", "The d shell of Ac is wide enough to take in part of the neighbours' states, so its weight in the filled states can be too high.", "The f shell of Ac is empty in the free atom, so its count is mixed in from other states, and its weight in the filled states depends much on the projection.", "These states are calculated without spin–orbit coupling, which would split Cs 5p.", "The remaining notes are on the crystal's structure and ground state.", "The gap in r²SCAN+rVV10 is typically 20 to 30% too narrow, by our tests.", "With spin–orbit coupling a gap in r²SCAN+rVV10 is usually too narrow, so it needn't be nearer the real one than the gap without."], "caution": "Some of these results are doubtful; see the notes after them.", "values": {"filled_shells": {"Cs 5p": {"electrons_per_atom": 5.9, "centre_eV": -8.68, "lower_mark_eV": -9.5, "upper_mark_eV": -8.1}, "Ac 6d": {"electrons_per_atom": 1.2, "centre_eV": -1.36, "lower_mark_eV": -5.9, "upper_mark_eV": -0.7}, "Ac 5f": {"electrons_per_atom": 0.5, "centre_eV": -1.38, "lower_mark_eV": -8.5, "upper_mark_eV": -0.3}, "O 2p": {"electrons_per_atom": 5.2, "centre_eV": -0.83, "lower_mark_eV": -1.7, "upper_mark_eV": -0.3}}, "shares_within_0.3_eV_of_the_valence_band_top_percent": {"O 2p": 88, "Ac 5f": 1, "Ac 6d": 1, "the rest": 10}, "shares_within_0.3_eV_of_the_conduction_band_bottom_percent": {"O 2p": 4, "the rest": 95}, "shares_of_the_highest_filled_state_percent": {"O 2p": 89, "Ac 5f": 1, "the rest": 9}, "shares_of_the_lowest_empty_state_percent": {"O 2p": 2, "the rest": 98}}, "structure": {"cell": {"a": 18.112, "b": 3.939, "c": 8.014, "beta": 103.45}, "sites": [["Cs", "2a", 0, 0, 0], ["Cs", "4i", 0.3348, 0, 0.6573], ["Cs", "4i", 0.3374, 0, 0.1818], ["Ac", "2c", 0, 0, 0.5], ["O", "4i", 0.1446, 0, 0.5727], ["O", "4i", 0.4955, 0, 0.2884]], "relaxed_in": "r²SCAN+rVV10", "starting_structure": "a calculated one from the Alexandria database"}, "ground_state": {"method": "r²SCAN+rVV10", "program": "our DFT code", "energy_above_hull_meV_per_atom": 17, "magnetic_order": "none"}, "notes_on_the_results": {"notes": ["The highest energy at which Cs 5p holds most of the states is −7.95 eV, and the next band begins 6.00 eV above that.", "The rest of the states lies in shells that aren't named, such as most elements' outer s, or in no orbital, as between the atoms. At the conduction-band bottom it is so large that the named shells are a poor description. Most metals' empty p shells aren't projected on, so their neighbours' counts and shares take in part of that weight."]}, "run_times": {"this_property": ["Our DFT code, r²SCAN+rVV10 single point with density of states (10 atoms, 196 k-points, 1,575-point k-mesh for the density of states): 95 s on 16 vCPUs (Intel Xeon)."]}}